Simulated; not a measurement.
{"formula": "Ni3Rh3S8", "space_group": "R-3m", "property": "dilute substitutional solute", "of": {"solute": "Mn"}, "method": {"name": "r²SCAN supercell, relaxed in a fixed cell and corrected for its strain", "program": "dft", "known_error": "In pure non-magnetic metals, plain r²SCAN missed 22 measured heats of solution by 0.13 eV on average and up to 0.5, 32 changes of volume by 0.6 Å³ and up to 3.8, with transition metals' the worst, and 18 bindings with a vacancy by 0.07 eV and up to 0.2, and all three heats at saturation were 0.3 to 0.7 eV too high; no compound was checked; no magnet was checked in this functional."}, "notes": ["One atom of Mn took the place of one of Ni or Rh or S in an antiferromagnetic supercell of 84 atoms that repeats every 11.7 Å, and the atoms were relaxed in the fixed cell. Each of five unlike sites was calculated.", "An element's sites are numbered in the order in which the structure lists them.", "The remaining notes are on the crystal's structure and ground state.", "Without a U, r²SCAN can turn an insulating sulfide or selenide with moments into a metal, as r²SCAN did GaV₄S₈ in our tests, though most such metals had no gap in HSE06 either."], "caution": "Some of these results are doubtful; see the notes after them.", "structure": {"cell": {"a": 6.834, "c": 16.586}, "sites": [["Ni", "3a", 0, 0, 0], ["Ni", "6c", 0, 0, 0.3758], ["Rh", "9d", 0.5, 0, 0.5], ["S", "6c", 0, 0, 0.2438], ["S", "18h", 0.1579, 0.8421, 0.0837]], "relaxed_in": "r²SCAN", "starting_structure": "a calculated one from the Alexandria database"}, "values": {"replaces": "Ni", "site": ["Ni", "3a", 0, 0, 0], "heat_of_solution_from_its_element_eV": -1.81, "chemical_potential_of_the_replaced_atom_for_that_heat_from_its_element_eV": -0.58, "heat_of_solution_at_saturation_eV": 0.04, "change_of_volume_Å3_per_solute_atom": 3.4, "solute_moment_μB": 3.3}, "ground_state": {"method": "r²SCAN", "program": "dft", "energy_above_hull_meV_per_atom": 0, "magnetic_order": "antiferromagnetic"}, "notes_on_the_results": {"notes": ["Its heat of solution on Ni1 is −1.81 eV, counted from antiferromagnetic δ-Mn (space group Im-3m, lower in r²SCAN than its usual form), so dissolving it gives off heat. That is for the growth of the host that favours the solute most, with a chemical potential, counted from the element at 0 K, of −0.58 eV for Ni, in equilibrium with solid Ni₂RhS₄ from the Materials Project and solid Rh₂S₃ from the Materials Project. The heat would be −1.67 eV on Rh, −1.43 eV on Ni2, 0.69 eV on S2 and 0.89 eV on S1, in the growth that favours each. So those differences needn't be site preferences. The Mn prefers the site of Ni1 to that of Rh by 0.14 eV where the host is grown poorest in Ni or Rh, and the site of Ni1 to that of Rh by 0.16 eV where it is poorest in S. At saturation the heat on Ni1 is 0.04 eV, with chemical potentials, counted from the elements at 0 K, of −2.00 eV for Mn and −0.72 eV for Ni, in equilibrium with solid Ni₂RhS₄ from the Materials Project and solid MnRh₂S₄ (structure by analogy). That heat depends on how stable solid MnRh₂S₄ really is, for which only a predicted structure was used. The higher the heat at saturation, the less dissolves.", "With the Mn on Ni1, relaxing moves the nearest atoms: 6 S by 0.06 Å outwards. The Mn stays on the site, and as nearest neighbours has 6 S at 2.39 Å. By the cell's stress and the host's bulk modulus, each atom of Mn would swell the crystal by 3.4 Å³, or 21% of a mean atom's volume. The Mn has a moment of 3.33 μB. A real solute's may fluctuate or be screened, which this calculation can't show, and its size and heat depend on it. The cell has a net moment of 2.74 μB, along the solute's.", "On Rh the Mn would change the volume by −2.0 Å³, has a moment of 3.11 μB, and has 6 S at 2.36 Å. On Ni2 it would change the volume by +11.6 Å³, has a moment of 3.79 μB, and has 4 S at 2.31 Å. On S2 it would change the volume by −1.3 Å³, ends 1.19 Å off the site, has a moment of 4.16 μB, and has 3 Ni at 2.42 to 2.91 Å, 3 S at 2.50 to 2.89 Å and 1 Rh at 2.66 Å. On S1 it would change the volume by +0.5 Å³, ends 0.55 Å off the site, has a moment of 4.19 μB, and has 1 Ni at 2.34 Å and 3 Rh at 2.69 Å.", "No site between the atoms was calculated. Each cell was relaxed again after the Mn had been pushed 0.3 Å off its place, so that no symmetry could hold it. That lowered the cell's energy by 0.04 eV for the lone Mn on S2, and the results above are for that form. A lower form may still have been missed. Zero-point motion and the entropy of vibrations are left out.", "The real host may have no moments, and any that they induce on the solute would then be false too.", "The remaining notes are on the crystal's structure and ground state.", "DFT often gives a metal weak moments that the real one lacks, so this one's may not be real."]}, "run_times": {"this_property": ["Choice of a supercell: 2 s on 16 vCPUs (AMD EPYC).", "r²SCAN single point, 21 runs (spin-polarised): from 1.7 min (28 atoms, 375 k-points) to 33 min (84 atoms, 5×5×5 k-mesh) on 16 vCPUs (Intel Xeon), summing to 3.0 h.", "r²SCAN relaxation in a fixed cell, 16 runs (84 atoms, 18 k-points, spin-polarised): from 1.8 min (5 steps) to 12 min (10 steps) on 16 vCPUs (Intel Xeon), summing to 1.7 h.", "Together these used 76 vCPU-hours.", "Its runs, timed or not, include those on the perfect crystal, but not any shared ones behind its elements' energies and its competing phases."]}}